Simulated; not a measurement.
{"material": "amorphous SiO₂/largely crystalline HfO₂ with an oxide layer of 75% Al and 25% Nb", "family": "dipole layers between amorphous silica and largely crystalline hafnia", "design": {"dopant": "Nb", "codopant": "Al", "share": 75}, "added_cations_1e14_per_cm2": {"Al": 5.44, "Nb": 1.81}, "method": "Learned potentials made this structure. NEP89 quenched the two films, and PET-MAD relaxed them, and then, with every mass set to 25 u, melted the middle of the stack at 5000 K, held it at 3200 K for 4.5 ps, cooled it to 1400 K in 9 ps and then to 100 K, and relaxed it. r²SCAN at 500 eV (PAW, Γ point, dipole correction) then relaxed it for up to 12 steps, towards 0.12 eV/Å. Atoms tagged 0 stayed where the potentials put them, and those tagged 2 moved as one body. The undoped stacks' and crystalline oxides' values were calculated beforehand in the DFT code, with the same PAW files. A threshold shift is the vacuum step of a blank, which is the same stack with a layer of HfO₂, less this stack's.", "check_against_measurements": "This method missed its check: for six elements, differences between mean shifts were 0.32 V off, where 0.25 was allowed and predicting no change gives 0.44. That supports a large change's direction, and not its size. The other quantities are unchecked. Measured with Al alone, in other stacks: +40 mV for each 10¹⁴/cm² (Suarez-Segovia et al., IEEE Electron Device Letters), and +0.12 V for 0.56 nm of its oxide (Zheng et al., IEEE Transactions on Electron Devices, 2022). No measured shift was compared for Nb.", "limits": "There is no silicon channel, gate metal or fixed charge, and the layer was put at the interface by hand. The potentials have no explicit long-range electrostatics. PET-MAD's energies favour large dipoles more than r²SCAN's do, so it probably exaggerates differences between layers. The slab's free faces can set its gap. The melt's height is fixed by an assumed volume for each oxide, which the added thickness mostly repeats.", "note": "This is one small glass. Its step scatters from glass to glass by 0.6 to 1.2 V, depending on the layer, so only the mean of many is a prediction. A state's shares are as the DFT code divides it among the atoms, and another division would give other shares.", "zero_of_the_shifts": "The blank only adds HfO₂ to HfO₂, which should shift nothing, yet its vacuum step lies 0.26 ± 0.05 V from that of the stack with no layer, for an unknown cause. So the zero of these shifts is unsure by about that much, and those from the blank were mostly more negative than the measured ones.", "threshold_shift_of_all_cells_V": {"mean": 0.291, "standard_error": 0.074, "cells": 128, "mean_from_the_stack_with_no_layer": 0.556}, "r2SCAN": {"vacuum_step_hafnia_less_silica_eV": -2.387, "slab_gap_eV": 3.447, "highest_filled_state_shares": {"O": 0.95, "Si": 0.0, "Hf": 0.03, "Al": 0.01, "Nb": 0.0}, "lowest_empty_state_shares": {"O": 0.33, "Si": 0.0, "Hf": 0.08, "Al": 0.02, "Nb": 0.57}, "threshold_shift_V": 1.297, "largest_force_left_eV_per_angstrom": 0.104, "dopants": {"Al": {"effective_coordination_number": 4.01, "oxygen_bond_angstrom": 1.792, "share_of_its_oxygens_on_Si": 0.1, "share_of_its_oxygens_on_Hf": 0.67}, "Nb": {"effective_coordination_number": 4.07, "oxygen_bond_angstrom": 1.898, "share_of_its_oxygens_on_Si": 0.0, "share_of_its_oxygens_on_Hf": 0.67}}, "Si_O_Si_bridges": 47, "oxygens_on_one_Si": 2, "O_O_bonds": 0}, "structure_from_the_learned_potentials": {"cell_angstrom": [10.5, 10.5, 29.0], "elements": "O O O Si O O Si Si O O O O O O Si O O Si Si O O O Si O O Si Si Si Si O O O Si Si O O O O O O O O O Si O Si O O O O O O Si Si Si O Si O Si O Si O O Si O Si Si O O O O O O O Hf Hf O O O Hf O O O Hf O Hf Hf O O O O Hf O Hf O O Hf O Hf O Hf O O Hf O Hf O O O O O O Hf O O O O Hf Hf Hf O O O O O Hf O Hf O O O Hf Hf Hf O O Hf O Hf O O O O O O O O Al Nb O Al O O O O Nb O Al Al O O O Al O Al O", "tags": "0101010001001100011110011111000000101000011100110011001110000000111100112121111221111222211111112111122221221222211122112221111212112112212211211111111111111111111111", "positions_angstrom": [[1.491, 1.993, 8.838], [2.248, 4.441, 10.12], [9.067, 2.102, 5.332], [4.8, 9.23, 11.648], [9.126, 8.83, 7.489], [2.193, 6.262, 12.15], [10.117, 4.784, 8.213], [3.852, 3.66, 6.501], [1.049, 8.034, 7.556], [4.992, 8.498, 10.214], [8.272, 7.332, 5.489], [5.706, 0.946, 8.059], [7.443, 2.166, 9.753], [0.323, 10.13, 9.01], [5.2, 6.271, 7.115], [8.322, 10.027, 5.294], [3.523, 3.583, 8.061], [0.742, 0.937, 9.831], [2.241, 4.723, 11.725], [0.721, 4.19, 12.14], [8.762, 8.864, 11.727], [2.605, 4.09, 5.588], [10.39, 8.672, 8.492], [1.739, 0.522, 11.043], [9.521, 6.244, 11.846], [8.498, 2.124, 10.996], [7.584, 9.923, 11.47], [9.863, 4.696, 11.401], [1.323, 4.971, 5.963], [8.034, 4.657, 5.685], [4.728, 7.453, 6.109], [4.507, 6.543, 8.563], [7.152, 0.854, 8.81], [3.943, 8.838, 6.405], [2.532, 7.76, 10.072], [4.949, 4.838, 6.411], [10.029, 4.72, 9.791], [9.481, 3.463, 7.509], [6.614, 1.457, 5.613], [8.233, 0.871, 7.591], [0.058, 4.29, 5.223], [7.326, 10.106, 9.85], [2.903, 1.743, 13.094], [3.888, 7.894, 9.204], [1.112, 4.947, 7.591], [1.286, 8.006, 5.944], [9.935, 1.646, 10.45], [3.533, 2.292, 10.428], [4.82, 10.1, 5.978], [6.773, 6.34, 7.376], [8.673, 3.594, 11.692], [10.032, 7.723, 9.742], [9.26, 3.594, 5.892], [5.319, 1.043, 6.468], [2.671, 3.086, 9.32], [3.557, 8.486, 12.414], [3.106, 1.232, 11.588], [9.29, 6.03, 7.574], [9.034, 8.709, 5.865], [0.013, 8.662, 5.215], [8.076, 6.075, 6.492], [2.578, 8.879, 5.555], [1.52, 6.485, 5.466], [8.101, 0.973, 5.968], [6.302, 9.298, 12.262], [2.279, 7.769, 11.682], [9.888, 7.778, 11.358], [0.789, 8.342, 11.98], [3.565, 8.89, 7.984], [4.25, 2.17, 6.072], [4.38, 0.255, 11.516], [7.95, 0.943, 12.019], [6.919, 5.369, 23.078], [7.965, 7.023, 18.658], [4.207, 5.606, 23.178], [4.472, 9.087, 19.492], [4.859, 7.35, 15.805], [3.257, 9.354, 21.081], [0.149, 2.082, 18.314], [4.324, 1.703, 23.218], [8.231, 0.254, 23.22], [5.353, 1.942, 17.329], [2.211, 0.809, 19.625], [1.372, 7.254, 18.518], [4.94, 7.198, 19.197], [6.988, 7.296, 22.392], [1.425, 3.562, 21.609], [5.285, 7.319, 23.611], [0.005, 3.486, 23.197], [8.066, 1.834, 18.271], [10.312, 7.421, 19.878], [3.588, 2.163, 18.9], [7.615, 6.549, 15.955], [1.157, 0.218, 17.872], [8.312, 1.386, 20.882], [0.321, 8.654, 17.408], [9.581, 9.077, 23.013], [2.022, 8.529, 15.322], [4.047, 5.292, 19.352], [8.711, 4.419, 17.668], [8.848, 8.807, 19.214], [8.047, 8.055, 23.785], [8.334, 6.179, 21.247], [9.197, 5.106, 22.772], [5.714, 1.953, 21.785], [6.687, 3.611, 18.141], [2.738, 2.113, 22.136], [4.917, 5.393, 21.363], [2.688, 3.727, 20.075], [2.353, 5.019, 22.615], [3.002, 10.495, 23.377], [8.506, 9.01, 21.303], [6.409, 3.875, 21.63], [3.119, 4.006, 17.758], [2.479, 6.6, 20.118], [5.159, 3.448, 19.598], [10.28, 6.766, 23.258], [4.196, 8.933, 22.847], [6.594, 0.298, 17.878], [6.285, 7.102, 17.318], [4.654, 3.654, 23.692], [5.515, 0.014, 23.338], [8.042, 3.293, 22.676], [7.635, 4.147, 19.975], [10.191, 10.332, 19.349], [9.214, 5.567, 19.421], [0.306, 3.736, 16.178], [9.408, 1.798, 22.555], [0.143, 6.259, 15.608], [0.229, 0.348, 23.165], [5.599, 5.308, 17.919], [8.926, 5.149, 15.759], [6.851, 0.113, 21.712], [9.44, 2.353, 16.665], [2.792, 1.36, 17.084], [2.9, 7.346, 23.073], [1.71, 0.217, 21.644], [7.122, 9.938, 19.599], [1.317, 6.824, 21.866], [5.822, 8.767, 21.444], [0.256, 1.894, 21.003], [0.026, 5.035, 21.104], [0.859, 8.793, 21.981], [4.931, 0.576, 19.347], [2.614, 6.5, 17.081], [4.309, 10.263, 15.492], [7.635, 0.992, 15.743], [4.25, 1.437, 15.984], [3.653, 8.662, 16.183], [5.459, 9.096, 17.566], [9.518, 1.493, 19.579], [8.118, 9.482, 17.33], [9.519, 8.854, 14.85], [2.814, 4.054, 15.084], [3.565, 4.206, 12.445], [1.896, 4.755, 16.52], [6.788, 3.834, 16.191], [6.929, 2.552, 15.057], [8.846, 10.067, 15.813], [8.648, 3.268, 14.824], [2.84, 9.045, 18.106], [0.503, 5.496, 18.274], [3.658, 3.159, 13.78], [10.28, 0.59, 16.28], [0.318, 8.029, 15.603], [5.088, 2.385, 14.65]]}, "structure_after_r2SCAN": {"cell_angstrom": [10.5, 10.5, 29.0], "elements": "O O O Si O O Si Si O O O O O O Si O O Si Si O O O Si O O Si Si Si Si O O O Si Si O O O O O O O O O Si O Si O O O O O O Si Si Si O Si O Si O Si O O Si O Si Si O O O O O O O Hf Hf O O O Hf O O O Hf O Hf Hf O O O O Hf O Hf O O Hf O Hf O Hf O O Hf O Hf O O O O O O Hf O O O O Hf Hf Hf O O O O O Hf O Hf O O O Hf Hf Hf O O Hf O Hf O O O O O O O O Al Nb O Al O O O O Nb O Al Al O O O Al O Al O", "tags": "0101010001001100011110011111000000101000011100110011001110000000111100112121111221111222211111112111122221221222211122112221111212112112212211211111111111111111111111", "positions_angstrom": [[1.491, 1.993, 8.838], [2.309, 4.381, 10.176], [9.067, 2.102, 5.332], [4.846, 9.175, 11.638], [9.126, 8.83, 7.489], [2.41, 6.184, 12.189], [10.117, 4.784, 8.213], [3.852, 3.66, 6.501], [1.049, 8.034, 7.556], [5.009, 8.451, 10.205], [8.272, 7.332, 5.489], [5.706, 0.946, 8.059], [7.501, 2.144, 9.766], [0.23, 10.171, 8.916], [5.2, 6.271, 7.115], [8.322, 10.027, 5.294], [3.523, 3.583, 8.061], [0.746, 0.897, 9.777], [2.287, 4.638, 11.785], [0.729, 4.221, 12.167], [8.824, 8.873, 11.711], [2.605, 4.09, 5.588], [10.39, 8.672, 8.492], [1.823, 0.284, 10.818], [9.495, 6.219, 11.821], [8.544, 2.084, 11.02], [7.609, 9.889, 11.444], [9.875, 4.682, 11.395], [1.323, 4.971, 5.963], [8.034, 4.657, 5.685], [4.728, 7.453, 6.109], [4.507, 6.543, 8.563], [7.152, 0.854, 8.81], [3.943, 8.838, 6.405], [2.545, 7.717, 10.086], [4.949, 4.838, 6.411], [10.063, 4.685, 9.792], [9.481, 3.463, 7.509], [6.614, 1.457, 5.613], [8.233, 0.871, 7.591], [0.058, 4.29, 5.223], [7.318, 10.086, 9.836], [2.676, 1.461, 12.94], [3.884, 7.884, 9.199], [1.112, 4.947, 7.591], [1.286, 8.006, 5.944], [10.008, 1.599, 10.54], [3.546, 2.194, 10.379], [4.82, 10.1, 5.978], [6.773, 6.34, 7.376], [8.714, 3.56, 11.708], [10.086, 7.728, 9.755], [9.26, 3.594, 5.892], [5.319, 1.043, 6.468], [2.688, 3.053, 9.316], [3.589, 8.47, 12.416], [3.1, 1.061, 11.453], [9.29, 6.03, 7.574], [9.034, 8.709, 5.865], [0.013, 8.662, 5.215], [8.076, 6.075, 6.492], [2.578, 8.879, 5.555], [1.52, 6.485, 5.466], [8.101, 0.973, 5.968], [6.348, 9.238, 12.256], [2.334, 7.692, 11.7], [9.915, 7.743, 11.366], [0.829, 8.196, 12.038], [3.565, 8.89, 7.984], [4.25, 2.17, 6.072], [4.466, 0.211, 11.479], [7.95, 0.902, 12.017], [6.534, 4.652, 22.978], [7.592, 6.33, 18.55], [3.822, 4.89, 23.078], [4.088, 8.391, 19.395], [4.461, 6.671, 15.708], [2.869, 8.65, 20.985], [-0.231, 1.398, 18.224], [3.938, 0.987, 23.118], [7.846, -0.462, 23.12], [4.975, 1.265, 17.257], [1.837, 0.117, 19.534], [0.994, 6.574, 18.436], [4.558, 6.5, 19.106], [6.603, 6.58, 22.292], [1.039, 2.846, 21.509], [4.9, 6.602, 23.511], [-0.381, 2.77, 23.097], [7.695, 1.128, 18.188], [9.933, 6.721, 19.79], [3.217, 1.471, 18.826], [7.216, 5.844, 15.85], [0.772, -0.454, 17.775], [7.927, 0.662, 20.788], [-0.073, 7.963, 17.325], [9.196, 8.36, 22.913], [1.645, 7.892, 15.265], [3.671, 4.599, 19.261], [8.351, 3.729, 17.588], [8.471, 8.107, 19.107], [7.662, 7.338, 23.685], [7.949, 5.463, 21.147], [8.812, 4.389, 22.672], [5.329, 1.236, 21.685], [6.324, 2.916, 18.058], [2.352, 1.396, 22.036], [4.532, 4.677, 21.263], [2.332, 3.023, 20.012], [1.967, 4.302, 22.515], [2.616, 9.779, 23.277], [8.121, 8.293, 21.203], [6.024, 3.158, 21.53], [2.735, 3.324, 17.703], [2.1, 5.911, 20.026], [4.8, 2.749, 19.518], [9.895, 6.049, 23.158], [3.811, 8.216, 22.747], [6.216, -0.401, 17.782], [5.895, 6.388, 17.202], [4.269, 2.937, 23.592], [5.13, -0.703, 23.238], [7.657, 2.577, 22.576], [7.283, 3.424, 19.891], [9.814, 9.64, 19.254], [8.835, 4.867, 19.326], [-0.061, 3.058, 16.087], [9.023, 1.082, 22.455], [-0.246, 5.593, 15.553], [-0.156, -0.368, 23.065], [5.228, 4.604, 17.828], [8.543, 4.457, 15.665], [6.466, -0.603, 21.612], [9.074, 1.677, 16.569], [2.418, 0.689, 16.993], [2.515, 6.63, 22.973], [1.325, -0.5, 21.544], [6.746, 9.226, 19.49], [0.931, 6.107, 21.766], [5.436, 8.051, 21.344], [-0.138, 1.193, 20.9], [-0.357, 4.32, 21.001], [0.473, 8.076, 21.881], [4.569, -0.128, 19.268], [2.244, 5.831, 17.019], [3.96, 9.622, 15.43], [7.277, 0.322, 15.63], [3.88, 0.804, 15.89], [3.293, 8.012, 16.096], [5.085, 8.388, 17.477], [9.125, 0.798, 19.475], [7.75, 8.812, 17.219], [9.158, 8.187, 14.747], [2.469, 3.47, 15.064], [3.506, 3.97, 12.571], [1.496, 4.098, 16.485], [6.476, 3.134, 16.119], [6.598, 1.882, 14.946], [8.476, 9.398, 15.703], [8.301, 2.597, 14.711], [2.457, 8.373, 18.003], [0.147, 4.803, 18.197], [3.437, 2.763, 13.772], [9.913, -0.091, 16.191], [-0.057, 7.361, 15.52], [4.763, 1.786, 14.605]]}, "run_times": ["melt and quench of 2 cells with the learned potential PET-MAD, 64 runs (166 atoms): 2,433 to 7,485 s each on 4 vCPUs (AMD EPYC, Intel Xeon).", "r²SCAN relaxation, 128 runs (166 atoms): 93 to 1,123 s each on 16 vCPUs (AMD EPYC, Intel Xeon).", "HSE06 single point, 4 runs (166 atoms): 483 to 681 s each on 16 vCPUs (AMD EPYC)."]}